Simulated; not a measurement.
{"material": "Fm-3m Al(111) on I4/mcm CuAl₂(110)", "family": "joints between two conductors", "design": {"substrate": "CuAl2", "film": "Al", "fit": 1}, "method": "One abrupt interface between two stoichiometric slabs in vacuum, at 0 K, with the film strained to the substrate. Indices are on the axes of each space group's standard setting. Each crystal was relaxed beforehand in r²SCAN+rVV10 in VASP. The learned potential PET-MAD ranked its faces and endings, and with D3 chose the arrangement, and but for magnetic metals and some other magnets set the film's thinning and inner displacements and each slab's far face, which DFT holds as they are. r²SCAN+rVV10 in our DFT code (PAW, 480 eV, dipole correction) relaxed up to 6 Å on each side of the interface, and the same atoms of each slab alone, for up to three pairs of endings. The values are those of the pair with the highest work of separation less the cost of its two cuts, which is the potential's less what the bare slabs gain in DFT.", "check_against_measurements": {"summary": "The works were compared with published values for 30 pairs. The 6 pairs of solid elements, whose values rest on estimated surface energies, were 0.27 J/m² off (root mean square), but the 24 of a metal on a carbide, nitride or boride, mostly measured as liquid drops and then raised by 28% (the median by which the solid metals' calculated surface energies exceed their liquids' measured surface tensions), were 1.3 J/m² too high on average, and their differences hardly beat predicting none (1.15 against 1.26 J/m²). The work functions of 41 faces, nearly all of elements, were 0.31 eV off, and 0.11 eV too low on average. Works between other compounds, and the distance, are unchecked. About a fifth of the library was added after this comparison: most of its magnets, ordered alloys and semimetals, every crystal of over 24 atoms, and those with Pr, Nd or a noble gas.", "properties": {"work of separation": {"bar": "missed, with an error in a change of 1.18 J/m², against a bar of 0.45 and 1.44 for predicting no change", "least_change_taken_as_resolved": "1.45 J/m²"}, "contact potential": {"bar": "missed, with an error in a change of 0.41 eV, against a bar of 0.30 and 0.82 for predicting no change", "least_change_taken_as_resolved": "0.45 eV"}}}, "warnings": ["Nothing tests how far the two crystals would react in time, or whether this interface could be grown. Other faces, endings or oxygen contents can give very different values."], "substrate": {"formula": "CuAl2", "space_group": "I4/mcm", "lattice_lengths_A": [5.99, 5.99, 4.791], "face": "(110)", "cells_in_the_ending": 1, "outer_planes_before_relaxing": "Al, Cu₂ at 0.8 Å, Al at 1.5 Å, Al₂ at 2.9 Å", "on_the_relaxed_bare_face": "each element's outermost atom lies at a depth of 0.0 Å for Al and 0.5 Å for Cu", "bare_work_function_eV": 4.46}, "film": {"formula": "Al", "space_group": "Fm-3m", "lattice_lengths_A": [3.978, 3.978, 3.978], "face": "(111)", "cells_in_the_ending": 1, "outer_planes_before_relaxing": "Al, Al at 2.3 Å", "note": "The lattice lengths are the unstrained crystal's, and the bare levels the strained film's.", "bare_work_function_eV": 4.08}, "fit": "3 cells of Al(111) on 1 of CuAl₂(110), with [11-2] along [001], in 20.3 Å² and 36 atoms; the film is strained by +0.4% and −1.7% in the plane and +0.7% along its normal", "values": {"work_of_separation_J_per_m2": 2.02, "shortest_distance_across_A": 2.67, "contact_potential_eV": -0.37}, "standard_errors": {"work_of_separation_J_per_m2": 0.02, "contact_potential_eV": 0.03, "shortest_distance_across_A": 0.04}, "definitions": {"work_of_separation_J_per_m2": "The energy to part the interface into two relaxed slabs, with the film still strained.", "shortest_distance_across_A": "The shortest distance between an atom of the substrate and one of the film.", "contact_potential_eV": "The film's work function less the substrate's, on the bare faces that join.", "standard_errors": "Rough allowances for tied endings, a field in a slab, charge in r²SCAN's bands or a semimetal's gap on the k-mesh. They aren't statistical, and leave out the method's own error."}, "search": ["the learned potential PET-MAD, with D3's dispersion, relaxed 32 placings of 2 pairs of endings, and has a work of separation of 2.38 J/m² for this one", "CuAl₂ ends, before relaxing and in one cell of its face, in Al, Cu₂ at 0.8 Å, Al at 1.5 Å, Al₂ at 2.9 Å"], "other_endings": ["in the same DFT with CuAl₂ ending in Al₂, Al at 1.3 Å, Cu₂ at 2.1 Å, Al at 2.9 Å, which ranks 0.04 J/m² behind: contact potential −0.43 eV and work of separation 1.98 J/m², with a bare work function of 4.51 eV for CuAl₂ and Al–Al nearest across (its joined cell's furthest atom, of Al, moved 0.14 Å)", "another pair of endings ties with the first, in this ranking or in the potential's alone, so its values could have come first"], "bonding": "shortest distance across 2.67 Å (Al–Al, the film's atom first); contacts within 1.17 times their covalent radii and 0.7 Å of both atoms' shortest: Al–Al 9.9 per nm² at 2.67–2.68 Å, Al–Cu 24.6 per nm² at 2.68–2.93 Å", "structure": {"cell_A": [[4.791, 0.0, 0.0], [2.396, 4.236, 0.0], [0.0, 0.0, 38.4]], "symbols": "Al Al Al Cu Cu Al Al Al Al Cu Cu Al Al Al Al Cu Cu Al Al Al Al Al Al Al Al Al Al Al Al Al Al Al Al Al Al Al", "substrate_atoms": 18, "positions_from_the_learned_potential_A": [[4.79, 3.5, 6.98], [4.78, 0.75, 6.98], [2.39, 2.12, 8.23], [3.59, 0.0, 9.12], [1.19, 0.01, 9.12], [4.79, 2.12, 9.82], [2.39, 3.47, 11.21], [2.39, 0.78, 11.22], [4.79, 2.12, 12.54], [1.2, 0.0, 13.32], [3.59, 0.0, 13.32], [2.39, 2.12, 13.98], [4.8, 3.51, 15.43], [4.79, 0.72, 15.43], [2.41, 2.12, 16.6], [3.59, 0.02, 17.68], [3.59, 4.22, 17.67], [4.82, 2.12, 17.77], [3.27, 0.7, 31.42], [6.46, 3.53, 29.09], [4.84, 0.71, 26.78], [3.24, 0.71, 24.47], [6.44, 3.51, 22.17], [4.82, 0.66, 19.97], [3.27, 3.52, 31.42], [4.06, 2.11, 29.09], [4.84, 3.53, 26.78], [3.24, 3.53, 24.47], [4.02, 2.12, 22.16], [4.82, 3.57, 19.97], [5.67, 2.11, 31.42], [1.67, 0.7, 29.09], [2.45, 2.12, 26.78], [5.64, 2.12, 24.47], [1.65, 0.73, 22.17], [2.42, 2.12, 19.46]], "relaxed_positions_A": [[4.79, 3.5, 6.98], [4.78, 0.75, 6.98], [2.39, 2.12, 8.23], [3.59, 0.0, 9.12], [1.19, 0.01, 9.12], [4.79, 2.12, 9.82], [2.39, 3.47, 11.21], [2.39, 0.78, 11.22], [4.79, 2.12, 12.54], [1.2, 0.0, 13.31], [3.59, 0.0, 13.31], [2.4, 2.12, 13.98], [4.78, 3.51, 15.41], [4.79, 0.74, 15.41], [2.41, 2.12, 16.58], [3.58, 0.04, 17.71], [3.58, 4.22, 17.69], [4.82, 2.13, 17.75], [3.28, 0.68, 31.54], [6.47, 3.51, 29.21], [4.85, 0.69, 26.91], [3.25, 0.69, 24.59], [6.45, 3.48, 22.23], [4.82, 0.68, 20.01], [3.28, 3.51, 31.54], [4.07, 2.1, 29.21], [4.85, 3.52, 26.91], [3.25, 3.52, 24.59], [4.03, 2.09, 22.26], [4.81, 3.55, 20.01], [5.68, 2.09, 31.54], [1.67, 0.69, 29.21], [2.45, 2.11, 26.91], [5.65, 2.11, 24.59], [1.65, 0.69, 22.25], [2.42, 2.11, 19.43]], "largest_force_eV_per_A": 0.012}, "run_times": ["structure search with the learned potential PET-MAD and D3 (36 atoms): 102 s on 16 vCPUs (AMD EPYC).", "r²SCAN+rVV10 relaxation of a slab in our DFT code, 5 runs (18 to 36 atoms): 16 to 73 s each on 16 vCPUs (AMD EPYC, Intel Xeon).", "r²SCAN+rVV10 single point of a slab in our DFT code, 5 runs (18 to 36 atoms): 7 to 59 s each on 16 vCPUs (AMD EPYC, Intel Xeon)."]}